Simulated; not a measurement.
{"formula": "CaBi2F12", "space_group": "P-1", "property": "electronic permittivity and Born charges", "method": {"name": "HSE06 perturbation theory, with the ions held, on the structure from r²SCAN+rVV10", "program": "dft", "known_error": "In our tests of HSE06 on 19 crystals without moments, the electronic permittivity was typically 2% from the measured one, and at worst 35% too low."}, "notes": ["The indices and the reflectance, at normal incidence, hold well below the gap and above the vibrations, and the polarisability is by Clausius and Mossotti's relation. A single permittivity is a mean over directions, and the single index and the reflectance follow from the mean electronic permittivity. The principal indices are listed lowest first, and the birefringence is their spread.", "Tensors have x along a and y in the plane of a and b, and a Born tensor is that of the atom at its site's listed position, with a row for each direction of the field. An element's sites are numbered in the structure's order.", "The structure's stability wasn't tested in HSE06.", "The values leave out spin–orbit coupling.", "The remaining notes are on the crystal's structure and ground state.", "The gap of a halide in r²SCAN+rVV10 is typically 25 to 35% too narrow, by our tests."], "values": {"electronic_permittivity": 2.25, "refractive_index": 1.5, "principal_refractive_indices": [1.494, 1.501, 1.508], "birefringence": 0.014, "reflectance_below_the_gap": 0.04, "electronic_polarisability_Å3_per_formula_unit": 15.5, "electronic_permittivity_tensor": [[2.25, -0.01, -0.01], [-0.01, 2.24, -0.01], [-0.01, -0.01, 2.27]], "born_charges_e": [{"site": "Ca", "mean": 2.59, "tensor": [[2.37, -0.03, 0.22], [0.07, 2.76, 0.11], [-0.32, 0.11, 2.62]]}, {"site": "Bi", "mean": 4.1, "tensor": [[4.16, 0.02, 0], [-0.04, 3.89, -0.11], [0.16, -0.09, 4.25]]}, {"site": "F1", "mean": -0.79, "tensor": [[-0.73, 0.15, -0.12], [0.18, -0.82, 0.16], [-0.15, 0.18, -0.8]]}, {"site": "F2", "mean": -0.77, "tensor": [[-0.89, -0.18, 0.03], [-0.18, -0.77, 0.06], [-0.01, 0, -0.63]]}, {"site": "F3", "mean": -1.04, "tensor": [[-1.02, 0.28, 0.34], [0.28, -0.87, -0.3], [0.39, -0.35, -1.22]]}, {"site": "F4", "mean": -1.02, "tensor": [[-0.74, 0.14, -0.13], [0.05, -1.29, 0.52], [-0.07, 0.52, -1.04]]}, {"site": "F5", "mean": -0.75, "tensor": [[-0.71, 0.05, 0.17], [0.05, -0.63, -0.07], [0.17, -0.08, -0.9]]}, {"site": "F6", "mean": -1.04, "tensor": [[-1.25, -0.44, -0.4], [-0.38, -0.89, -0.3], [-0.32, -0.25, -0.97]]}]}, "structure": {"cell": {"a": 5.082, "b": 5.732, "c": 8.792, "alpha": 104.57, "beta": 91.19, "gamma": 115.88}, "sites": [["Ca", "1a", 0, 0, 0], ["Bi", "2i", 0.2259, 0.4734, 0.7163], ["F", "2i", 0.1864, 0.7316, 0.6163], ["F", "2i", 0.1999, 0.7559, 0.2877], ["F", "2i", 0.2156, 0.7254, 0.9275], ["F", "2i", 0.2892, 0.2653, 0.8595], ["F", "2i", 0.2976, 0.2461, 0.531], ["F", "2i", 0.3304, 0.2846, 0.2187]], "relaxed_in": "r²SCAN+rVV10", "starting_structure": "a guess, made by putting other elements into another crystal's structure, and relaxing or resizing it with learned potentials"}, "ground_state": {"method": "r²SCAN+rVV10", "program": "dft", "energy_above_hull_meV_per_atom": 0, "magnetic_order": "none"}, "notes_on_the_results": {"notes": ["Light that passes straight through the layers has indices of 1.496 and 1.501, which differ by 0.006."]}, "run_times": {"this_property": ["HSE06 single point (15 atoms, 18 k-points): 20 s on 16 vCPUs (Intel Xeon).", "HSE06 DFPT permittivity and Born charges with their ground state (15 atoms, 18 k-points, further k-points of its own for the field's response): 2.2 min on 16 vCPUs (Intel Xeon).", "Together these used 41 vCPU-minutes."]}}